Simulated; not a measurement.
{"formula": "V2W", "space_group": "Fd-3m", "property": "electric field gradients and quadrupole couplings", "method": {"name": "r²SCAN", "program": "dft", "known_error": "In our tests on 74 crystals, 83 quadrupole couplings of various elements lay typically 10% from the measured ones, and within 25% four times in five, though small ones can be far off."}, "notes": ["The gradients are for atoms at rest. Vzz is the tensor's principal value of largest size. A coupling is the size of eQVzz/h, for the isotope's tabulated quadrupole moment Q (Stone, IAEA, INDC(NDS)-0833, 2021).", "Spin–orbit coupling is left out, which can move the gradients at and beside W. In our tests it moved some heavy elements' by next to nothing, and Bi's in Bi₂Se₃ by over half."], "caution": "The crystal's structure or ground state is in some doubt; see the notes after the results.", "structure": {"origin_choice": 2, "cell": {"a": 6.961}, "sites": [["V", "16c", 0, 0, 0], ["W", "8b", 0.375, 0.375, 0.375]], "relaxed_in": "r²SCAN", "starting_structure": "a calculated one from the Open Quantum Materials Database"}, "values": {"sites": {"V": {"Vzz_1e21_V_per_m2": 1.44, "asymmetry": 0.0, "Vzz_axis": "along ⟨111⟩", "isotope": "51V", "quadrupole_coupling_size_MHz": 1.81, "highest_NQR_line_MHz": 0.389}, "W": {"Vzz_1e21_V_per_m2": 0.0}}}, "ground_state": {"method": "r²SCAN", "program": "dft", "energy_above_hull_meV_per_atom": 8, "magnetic_order": "none"}, "notes_on_the_results": {"notes": ["Among the atoms of V, Vzz lies along 4 different directions.", "By Löwdin's projections, V's d orbitals hold 4.04 electrons, and dxy + dx²−y² − (dxz + dyz)/2 − dz² is −0.23, with z along the axis of Vzz. These counts move charge from anions to cations, so they compare only between sites with like neighbours, and to about 0.03 electron. A positive imbalance makes Vzz more positive, but uneven p orbitals, which aren't counted, often outweigh it.", "The remaining notes are on the crystal's structure and ground state.", "Another structure of this formula, one from Alexandria in space group P-3m1, lies 8 meV per atom below the crystal."]}, "run_times": {"this_property": ["r²SCAN single point with electric field gradients, 2 runs (6 atoms): 9 s (13×13×13 k-mesh) and 12 s (17×17×17 k-mesh) on 4 vCPUs (AMD EPYC).", "r²SCAN single point (6 atoms, 1,024 k-points): 6 s on 4 vCPUs (AMD EPYC).", "Together these used 1.8 vCPU-minutes."]}}